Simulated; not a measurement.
{"formula": "LiIn", "space_group": "Fd-3m", "property": "the elastic constants, and the bulk, shear and Young's moduli, in a hybrid", "method": {"name": "small strains in a hybrid, starting from the crystal as relaxed in PBE0", "program": "dft", "run_in": "PBE0", "as_run": ["The DFT code strained the relaxed crystal in PBE0. Its stresses are corrected for a coarse k-mesh by runs of r²SCAN. r²SCAN has next to no gap there, so that correction is rough. With unscreened exchange a metal's shear constants may be further off."], "in_general": "The crystal is strained slightly along each independent direction, in the hybrid that relaxed it and its own magnetic order. Each cell's atoms are relaxed on a coarse k-mesh, and r²SCAN's change of stress on a fine one corrects for that, except in a magnetic or correlated insulator, or where a strain nearly closes r²SCAN's gap. The moduli are Hill's means at 0 K. The DFT code relaxes the crystal and each strained cell's atoms, and gives the stresses. Our own scripts combine them and fit the constants."}, "caution": "Some of these results are doubtful; see the notes after them.", "values": {"bulk_modulus_in_GPa": 42, "shear_modulus_in_GPa": 23, "Young's_modulus_in_GPa": 58}, "structure": {"origin_choice": 2, "cell": {"a": 6.801}, "sites": [["Li", "8a", 0.125, 0.125, 0.125], ["In", "8b", 0.375, 0.375, 0.375]], "relaxed_in": "PBE0", "starting_structure": "a measured one from the Crystallography Open Database"}, "notes_on_the_results": {"notes": ["The DFT code strained the relaxed crystal in PBE0. Its stresses are corrected for a coarse k-mesh by runs of r²SCAN. r²SCAN has next to no gap there, so that correction is rough. With unscreened exchange a metal's shear constants may be further off.", "Elastic constants in GPa (atoms relaxed under strains of about 2%): C₁₁ = 53.5, C₁₂ = 36.3, C₄₄ = 42.9.", "A polycrystal, by Hill's mean: bulk modulus 42.0 GPa, shear modulus 22.9 GPa, Young's modulus 58.1 GPa, Poisson's ratio 0.27. The crystal is so anisotropic that the mean is only a rough guide, since Reuss's and Voigt's bounds put the shear modulus between 16.5 and 29.2 GPa.", "With 512 k-points on the coarse mesh in place of 343, the bulk and shear moduli are 41.3 and 22.4 GPa, and single strains' stiffnesses move by up to 7%.", "Held at the hybrid's lattice and not its own, and with its atoms relaxed, r²SCAN gives a bulk modulus of 41.7 GPa and a shear modulus of 20.7 GPa."], "on_the_method": {"caveats": ["With 512 k-points on the coarse mesh in place of 343, the bulk and shear moduli are 41.3 and 22.4 GPa, and single strains' stiffnesses move by up to 7%."]}}, "run_times": {"this_calculation": ["r²SCAN relaxation in a fixed cell for the elastic constants (4 atoms, 15×15×15 k-mesh, 1 step): 6 s on 4 vCPUs (AMD EPYC).", "r²SCAN relaxation in a fixed cell for the elastic constants, 2 runs (4 atoms, 15×15×15 k-mesh, 3 steps): 26 s each on 16 vCPUs (Intel Xeon).", "PBE0 relaxation in a fixed cell for the elastic constants, 2 runs (4 atoms, 7×7×7 k-mesh): 71 s (4 steps) and 96 s (3 steps) on 16 vCPUs (AMD EPYC).", "r²SCAN single point for the elastic constants, 6 runs (4 atoms): from 4 s (7×7×7 k-mesh) to 18 s (15×15×15 k-mesh) on 4 vCPUs, summing to 54 s.", "PBE0 single point for the elastic constants, 2 runs (4 atoms, 8×8×8 k-mesh): 30 to 42 s each on 16 vCPUs.", "Together these used 82 vCPU-minutes."]}}